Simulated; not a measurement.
{"formula": "AgGaSe2", "space_group": "I-42d", "property": "relaxed structure and ground state", "method": {"name": "PBEsol", "program": "VASP 6.6.1", "in_general": "The crystal is relaxed with density functional theory in VASP, a plane-wave PAW code, using PBEsol, a GGA functional, with spin. DFT starts from a learned potential's guess (PET-MAD or PET-OMat) where that lies near the starting structure, and from the starting structure too where the guess goes far. A few collinear magnetic orders are tried wherever a moment survives, and the relaxation keeps the starting symmetry unless such an order lowers it. All this is at 0 K, for perfectly ordered crystals, without zero-point energy, spin–orbit coupling, a Hubbard U or long-range dispersion forces. VASP gives the energies, forces and stresses, and our own optimiser moves the atoms and the cell, with the stress corrected for the finite cutoff."}, "structure": {"cell": {"a": 5.922, "c": 11.101}, "sites": [["Ag", "4a", 0, 0, 0], ["Ga", "4b", 0, 0, 0.5], ["Se", "8d", 0.2749, 0.25, 0.125]], "relaxed_in": "PBEsol", "starting_structure": "a measured one from the Crystallography Open Database", "before_relaxation": {"space_group": "I-42d", "cell": {"a": 5.973, "c": 10.88}, "sites": [["Ag", "4a", 0, 0, 0], ["Ga", "4b", 0, 0, 0.5], ["Se", "8d", 0.27, 0.25, 0.125]]}}, "values": {"volume_Å3_per_atom": 24.33, "density_g_per_cm3": 5.72, "formation_energy_eV_per_atom": -0.409, "band_gap_eV": 0.21, "least_direct_gap_eV": 0.21, "magnetic_order": "none"}, "measured": ["Measured at an unlisted temperature: a = 5.973 Å and c = 10.880 Å (Hahn et al., Zeitschrift für anorganische und allgemeine Chemie, 1953; COD 1509351). The relaxed volume is 0.3% larger. In the measured cell, the relaxed fractional coordinates put every atom within 0.03 Å of its measured place."], "notes_on_the_results": {"notes": ["Relaxed AgGaSe₂: space group I-42d, 8 atoms in the primitive cell, 24.33 Å³ per atom, 5.72 g/cm³", "Neighbours: Ag has 4 Se at 2.60 Å [AgSe₄ tetrahedron, angles 107 to 116°]. Ga has 4 Se at 2.43 Å [GaSe₄ tetrahedron]. Se has 2 Ga at 2.43 Å and 2 Ag at 2.60 Å.", "Formation energy: −0.409 eV per atom, from fcc Ag (space group Fm-3m), α-Ga (space group Cmce) and trigonal Se (space group P3_121).", "Magnetism: no moments survive from a start with parallel spins.", "Band gap (PBEsol): 0.21 eV, direct, at Γ."]}, "run_times": {"this_calculation": ["VASP, PBEsol single point, 3 runs (8 atoms): from 25 s (3×3×3 k-mesh, spin-polarised, light settings) to 33 s (128 k-points) on 16 vCPUs, summing to 87 s.", "The learned potential PET-OMat, finite-difference Hessian to precondition DFT's relaxation (8 atoms): 11 s on 4 vCPUs (AMD EPYC).", "VASP, PBEsol relaxation (8 atoms, 75 k-points, 4 steps): 89 s on 16 vCPUs (AMD EPYC).", "VASP, PBEsol single point with band energies (8 atoms, 5×5×5 k-mesh, bands at 76 k-points): 81 s on 16 vCPUs (AMD EPYC).", "Together these used 69 vCPU-minutes."]}}